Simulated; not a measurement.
{"formula": "CsRb4NaBi2", "space_group": "P-6m2", "property": "optical response and colour of a metal", "method": {"name": "r²SCAN+rVV10", "program": "dft", "known_error": "In our tests on 21 metals, its reflectance near 633 nm missed the measured one by 4 percentage points in the median, but by 19 to 28 in copper, TiN and AuAl₂, and in an earlier test by 38 in VN."}, "notes": ["The spectrum is that of independent particles, without local fields or spin–orbit coupling. The free electrons' damping isn't calculated, but taken as 0.1 eV. The transitions between bands are smeared by 0.1 eV, and their lifetimes, which would smooth peaks and dips, are left out.", "A reflectance is a flat surface's at normal incidence, and the colour is that of its mirror reflection in daylight. They and ε are means over polarisations. The film is free-standing and has that mean ε, and the sunlight is AM1.5G. The sphere is far smaller than the wavelength, and a value for a range is a mean over photon energy. The dip is the lowest clear local minimum from 390 to 750 nm, and its place is only rough."], "caution": "Some of these results are doubtful; see the notes after them.", "values": {"unscreened_plasma_energy_of_free_electrons_eV": null, "polarisation_of_plasmon_and_onset": "none, as they are those of the mean ε", "lowest_plasmon_eV": null, "interband_onset_eV": 0.59, "reflectance_percent": {"450 nm": 30, "550 nm": 33, "633 nm": 32, "650 nm": 30}, "permittivity_at_633_nm": {"ε1": 8.9, "ε2": 6.4}, "dip_in_reflectance": {"wavelength_nm": 510, "reflectance_percent": 21}, "interband_ε2": {"0.5 eV": 0.62, "0.75 eV": 2.0, "1 eV": 3.1, "1.25 eV": 4.0, "1.5 eV": 3.9, "2 eV": 7.4, "3 eV": 9.9, "5 eV": 2.0}, "colour_CIELAB": {"L*": 62, "a*": 8, "b*": 2, "C*": 8}, "sunlight_absorbed_by_an_opaque_piece_percent": 72, "daylight_through_a_10_nm_film_percent": 50, "width_of_hyperbolic_range_eV": 0.0, "absorption_of_a_small_sphere_in_water_um2_per_um3": {"400 to 700 nm": 15, "700 to 1350 nm": 3.9}, "mean_interband_ε2_from_800_to_2500_nm": 2.9}, "structure": {"cell": {"a": 6.28, "c": 11.317}, "sites": [["Cs", "1a", 0, 0, 0], ["Rb", "2h", "1/3", "2/3", 0.335], ["Rb", "2i", "2/3", "1/3", 0.1651], ["Na", "1b", 0, 0, 0.5], ["Bi", "1c", "1/3", "2/3", 0], ["Bi", "1f", "2/3", "1/3", 0.5]], "relaxed_in": "r²SCAN+rVV10", "starting_structure": "a calculated one from the Open Quantum Materials Database"}, "ground_state": {"method": "r²SCAN+rVV10", "program": "dft", "energy_above_hull_meV_per_atom": 68, "magnetic_order": "none"}, "notes_on_the_results": {"notes": ["In this method it is a semimetal, whose few free carriers depend on how the Fermi level is smeared. Their plasma energy comes out about 0.6 eV, which is too rough to count as a value, and the plasmon gets none either.", "Up to 8 eV, the mean ε₂ of the transitions between bands has local peaks of 10 at 2.1 eV and 9.9 at 3.0 eV. It first reaches 1 at 0.59 eV.", "Between 0.5 and 5 eV, a small sphere of it in water absorbs with its most prominent peak at 4.61 eV, where its cross-section for each volume is 109 μm² per μm³ and ε is −2.0 + 2.7i for the polarisation that absorbs most. The sphere's plasmon needs ε₁ near −3.5 and a small ε₂.", "From 3.97 eV to 5.29 eV, ε₁ is negative for one polarisation and positive for another, and that is the widest of several such stretches. But to count as hyperbolic it has to be larger in size than ε₂ in both, and no such range is 0.05 eV wide. Within that stretch it comes nearest at 4.64 eV, where ε is −1.8 + 2.4i across c and 0.91 + 2.7i along c.", "The remaining notes are on the crystal's structure and ground state.", "Spin–orbit coupling takes the ground state's density of states at the Fermi level from 0.09 to 0.00 per eV per atom."]}, "run_times": {"this_property": ["r²SCAN+rVV10 single point with independent-particle optics (8 atoms, 196 k-points, 143 bands, k·p interpolation between the k-points): 2.4 min on 4 vCPUs (Intel Xeon)."]}}